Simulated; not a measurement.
{"property": "core-level binding energies and their shifts (XPS)", "surface": "β-Si₃N₄(0001) with 6.0 NH₂ and 6.0 NH per nm²", "species": "butanal (butanal), after a reaction on the surface. It has become C4H10NO (with NH2 from the slab, bonded to the surface's Si). Within the slab 1 Si–N bond opened.", "structure_from": "r²SCAN+rVV10 in our DFT code relaxed it, after a search with a learned potential. That search was for the whole adsorbate and met this product on the way, so other products may lie lower, and the barrier to it wasn't calculated. In that functional it lies at -1.12 eV from the clean slab and the free adsorbate.", "series": ["Core levels of the products of the adsorption of aldehydes and ketones on β-Si₃N₄(0001) with 6.0 NH₂ and 6.0 NH per nm², changing the groups on the carbonyl", "Core levels of the products of the adsorption of butanal on the metals, nitrides and oxides that meet in selective deposition, changing the surface"], "slab": "The slab was cut from the bulk crystal, with five atomic planes. Its lowest layers are held at the bulk's places, and their cut bonds are capped with H. Its top was annealed with the learned potential PET-MAD-S 1.6, and r²SCAN+rVV10 then chose among several forms. Here its cell has 45 Si, 69 N, 53 H, 4 C and O in all, on 1.50 nm², which makes 0.67 of the added species per nm². The crystal's own narrow channels run straight through the slab, to its held back.", "definition": "A binding energy is the energy that takes one electron out of that atom's core shell, with the other electrons relaxed and the nuclei held, as in the main line of an X-ray photoelectron spectrum (XPS). It counts from the clean face's vacuum level, with the substrate's own lines held where they are on the clean face, as spectra are aligned in practice. A measured spectrum counts from the sample's Fermi level, and so lies several eV lower, so it's the distances between the lines here, the substrate's included, that compare with one. A shift is this line less the other, so that a positive one is a higher binding energy. Its initial-state part is the change in the depth of the shell's Kohn–Sham level without a hole, and its final-state part is the rest, which is negative where the hole is better screened. Satellites, multiplets and vibrations are left out.", "method": "Plane-wave PAW DFT in VASP 6.6.1, in r²SCAN, HSE06 and PBEsol, all on that one structure, with a cutoff of 450 eV, real-space projectors, Gaussian smearing of 0.05 eV, the Γ point, and the Coulomb kernel cut off across the vacuum. The PAW files are Si_GW, N_GW, H, C and O. Each energy is the difference of two self-consistent total energies, with and without the hole (ΔSCF). The hole is spherical and has no spin, and the rest of the core is frozen. The runs have no spin. The electron leaves the slab. Our own classical correction turns the thin slab, with a hole in every cell, into a thick solid with one hole. It treats the hole as a charge in a layered dielectric (after Komsa and Pasquarello, Phys. Rev. Lett. 110, 095505, 2013), whose permittivity is the slab's own answer to a field in r²SCAN. With a hole the bands' fillings are held, with few or no empty bands, so VASP's warnings of too few bands and of their order are expected. The energy is minimised until a step gains under 3 meV, or for at most 16 steps (twice, if those still gain over 30), in PBEsol from the ground state's orbitals, and then in each other functional from the last one's. That aims at the state which grows out of the ground state, though where the hole pulls an empty level down, electrons can drift into it. Charges are Bader's, from critic2, and count the hole's own. They're only a rough guide to a shift, since a hole makes its atom's basin swell, and the border between two atoms of one element moves easily. So a species' gain of Bader electrons overstates what the hole draws from the slab, most of all where its atom is bonded to the surface. A bond here is a distance within about 0.4 Å of the sum of two covalent radii.", "scale": "The calculation gives only differences, so each functional is made to match one measured line of each element, which no shift depends on: O 1s at 539.9 eV in H2O gas (as given by Ozaki et al., 2016); C 1s at 290.84 eV in CH4 gas (as given by Wang and Chong, 2025); Si 2p3/2 at 107.1 eV in SiH4 gas (our estimate from the 107.3 eV that Ozaki et al., 2016 give for Si 2p, which we take for the doublet's centre); N 1s at 405.52 eV in NH3 gas (as given by Jana and Herbert, 2023).", "known_errors": "Our lab check was on OH, water and small molecules on oxides, half of them on TiO₂. r²SCAN missed 14 measured shifts between two lines of one element in one sample by 0.30 eV on average, or 11% of their mean size (HSE06 by 0.31 eV and PBEsol by 0.29 eV), and by 1.1 at most, and had the right sign in 14 of the 14 of 0.2 eV or more. It missed 4 distances between lines of unlike elements by 0.34 eV on average, or 0.16% (HSE06 by 0.26 eV and PBEsol by 0.53 eV), and by 0.5 at most. That met our own marks. It had no case like this one, with such a species on this sort of substrate, so these values' errors may be larger. On the molecules by which we chose the PAW files, r²SCAN's shifts differed on average from those of all-electron PySCF, whose whole core relaxes, by 0.03 eV for O (2%; 8 molecules; 0.05 eV in the final-state part alone), 0.05 eV for C (1%; 10 molecules; 0.03 eV in the final-state part alone), 0.18 eV for Si (7%; 6 molecules; 0.11 eV in the final-state part alone) and 0.04 eV for N (1%; 8 molecules; 0.02 eV in the final-state part alone). In tests on a few insulators and semiconductors, a line moved by 0.03 eV on average and 0.16 at most with the holes twice as far apart, at the same coverage (21 holes, in PBEsol); by 0.03 eV on average and 0.10 at most with a thicker slab (9 holes, in PBEsol); by 0.01 eV on average and 0.08 at most with a finer k-mesh (15 holes, in PBEsol); by 0.03 eV on average and 0.13 at most with a cutoff of 600 eV and exact projectors (9 holes, in r²SCAN). Between our thin slabs of one compound, the distance of the substrate's own lines from each other varies by up to about 0.4 eV (0.7 in SrTiO₃). No shift of a surface species from a free molecule was checked against measurements, and such a one also has the error of the face's vacuum level. The lines are for this coverage, and include the field of the species in the other cells. In three PBEsol tests outside metals, a quarter of the coverage moved a line by 0.14 to 0.37 eV, or 14 to 27% of the species' change to the vacuum level. A line also depends on its structure: bonds 0.02 Å shorter moved one molecule's Hf 4f by 0.22 eV.", "substrate": {"about": "Its own lines are of a hole on one atom near the clean slab's middle, which is only 4 Å under its outermost atoms, moved by their initial-state shifts to the mean of that element's atoms there.", "binding_energy_eV": {"Si 2p3/2": {"r²SCAN": 104.67, "HSE06": 104.68, "PBEsol": 104.55}, "N 1s": {"r²SCAN": 400.42, "HSE06": 400.44, "PBEsol": 400.55}}, "standard_deviation_of_those_atoms'_levels_in_r²SCAN_eV": {"Si": 0.05, "N": 0.1}, "electronic_permittivity_in_the_slab's_middle_in_r²SCAN": 4.0, "change_of_the_vacuum_level_from_the_clean_face's_in_r²SCAN_eV": -0.14}, "lines": [{"line": "O 1s", "atom": "O1", "which_is": "O in C4H8O, bonded to C, and to Si of the surface", "atoms_like_it_with_itself": 1, "bond_lengths_ang": {"C": [1.4], "surface Si": [1.66]}, "height_over_the_clean_face's_outermost_heavy_atom_ang": -0.1, "binding_energy_eV": {"r²SCAN": 535.82, "HSE06": 535.76, "PBEsol": 535.89}, "shifts": [{"from": "free butanal's O bonded to C", "eV": {"r²SCAN": -2.38, "HSE06": -2.44, "PBEsol": -2.4}, "initial-state_part_in_r²SCAN_eV": -0.83, "final-state_part_in_r²SCAN_eV": -1.55}], "in_r²SCAN": {"bader_charge_without_and_with_the_hole_e": [-1.4, -0.8], "species'_gain_of_bader_electrons_with_the_hole": 0.3, "correction_for_the_hole's_images_already_included_eV": 2.16}}, {"line": "C 1s", "atom": "C2", "which_is": "C in C4H8O, bonded to H, O and C, and to N of the surface", "atoms_like_it_with_itself": 1, "bond_lengths_ang": {"H": [1.1], "O": [1.4], "C": [1.53], "surface N": [1.46]}, "height_over_the_clean_face's_outermost_heavy_atom_ang": 1.2, "binding_energy_eV": {"r²SCAN": 291.46, "HSE06": 291.5, "PBEsol": 291.41}, "shifts": [{"from": "free butanal's C bonded to H, O and C", "eV": {"r²SCAN": -2.2, "HSE06": -2.28, "PBEsol": -2.17}, "initial-state_part_in_r²SCAN_eV": -0.51, "final-state_part_in_r²SCAN_eV": -1.69}], "in_r²SCAN": {"bader_charge_without_and_with_the_hole_e": [0.92, -0.2], "species'_gain_of_bader_electrons_with_the_hole": 0.66, "correction_for_the_hole's_images_already_included_eV": 2.28}}, {"line": "C 1s", "atom": "C3", "which_is": "C in C4H8O, bonded to 2 H and 2 C", "atoms_like_it_with_itself": 2, "bond_lengths_ang": {"H": [1.09, 1.1], "C": [1.52, 1.52]}, "height_over_the_clean_face's_outermost_heavy_atom_ang": 2.3, "binding_energy_eV": {"r²SCAN": 289.3, "HSE06": 289.31, "PBEsol": 289.31}, "shifts": [{"from": "free butanal's C bonded to 2 H and 2 C (the one at 290.87 eV in r²SCAN, 1.52 and 1.52 Å from its heavy neighbours)", "eV": {"r²SCAN": -1.58, "HSE06": -1.58, "PBEsol": -1.63}, "initial-state_part_in_r²SCAN_eV": -0.47, "final-state_part_in_r²SCAN_eV": -1.11}], "in_r²SCAN": {"bader_charge_without_and_with_the_hole_e": [0.09, -1.08], "species'_gain_of_bader_electrons_with_the_hole": 0.12, "correction_for_the_hole's_images_already_included_eV": 2.44}}, {"line": "C 1s", "atom": "C4", "which_is": "C in C4H8O, bonded to 3 H and C", "atoms_like_it_with_itself": 1, "bond_lengths_ang": {"H": [1.09, 1.09, 1.09], "C": [1.52]}, "height_over_the_clean_face's_outermost_heavy_atom_ang": 3.0, "binding_energy_eV": {"r²SCAN": 289.6, "HSE06": 289.6, "PBEsol": 289.58}, "shifts": [{"from": "free butanal's C bonded to 3 H and C", "eV": {"r²SCAN": -1.19, "HSE06": -1.2, "PBEsol": -1.24}, "initial-state_part_in_r²SCAN_eV": -0.25, "final-state_part_in_r²SCAN_eV": -0.94}], "in_r²SCAN": {"bader_charge_without_and_with_the_hole_e": [0.03, -1.09], "species'_gain_of_bader_electrons_with_the_hole": 0.09, "correction_for_the_hole's_images_already_included_eV": 2.56}}, {"line": "Si 2p3/2", "atom": "Si5", "which_is": "surface Si bonded to 3 N, and to O of the species", "atoms_like_it_with_itself": 1, "bond_lengths_ang": {"N": [1.71, 1.72, 1.72], "species O": [1.66]}, "height_over_the_clean_face's_outermost_heavy_atom_ang": -1.4, "binding_energy_eV": {"r²SCAN": 105.07, "HSE06": 105.08, "PBEsol": 104.94}, "shifts": [{"from": "the substrate's own line", "eV": {"r²SCAN": 0.4, "HSE06": 0.4, "PBEsol": 0.39}, "initial-state_part_in_r²SCAN_eV": 0.18, "final-state_part_in_r²SCAN_eV": 0.22}], "in_r²SCAN": {"bader_charge_without_and_with_the_hole_e": [3.12, 3.17], "correction_for_the_hole's_images_already_included_eV": 2.0}}, {"line": "N 1s", "atom": "N6", "which_is": "surface N bonded to 2 H, and to C of the species", "atoms_like_it_with_itself": 1, "bond_lengths_ang": {"H": [1.02, 1.02], "species C": [1.46]}, "hydrogen_bonds": ["accepted from N, 2.28 Å from the H"], "height_over_the_clean_face's_outermost_heavy_atom_ang": 1.5, "binding_energy_eV": {"r²SCAN": 403.57, "HSE06": 403.58, "PBEsol": 403.57}, "shifts": [{"from": "the substrate's own line", "eV": {"r²SCAN": 3.15, "HSE06": 3.14, "PBEsol": 3.01}, "initial-state_part_in_r²SCAN_eV": 1.8, "final-state_part_in_r²SCAN_eV": 1.35}], "in_r²SCAN": {"bader_charge_without_and_with_the_hole_e": [-1.19, -1.2], "correction_for_the_hole's_images_already_included_eV": 2.31}}], "agreement_of_the_functionals": {"shifts_whose_sign_they_agree_on": 6, "shifts_whose_sign_they_disagree_on": 0, "their_mean_span": "0.07 eV, or 4% of the shifts' mean size"}, "clean_face's_top_atoms'_binding_energies_in_r²SCAN_eV": ["N bonded to 2 H and Si, 0.0 Å deep: 402.16", "Si bonded to 4 N, 1.4 Å deep: 104.83", "N bonded to H and 2 Si, 1.5 Å deep: 400.95", "N bonded to 3 Si, 1.2 Å deep: 400.59", "Si bonded to 4 N, 2.9 Å deep: 104.71", "N bonded to 3 Si, 2.9 Å deep: 400.64"], "structure": {"about": "In Å, with z along the outward normal. The atoms with lines are numbered, and the rest of the species and the slab's nearest atoms follow.", "cell_ang": [[13.158, 0.0, 0.0], [-6.579, 11.395, 0.0], [0.0, 0.0, 23.0]], "atoms": ["O1 0.00 0.00 0.00", "C2 -0.59 -0.04 1.27", "C3 1.70 0.14 2.39", "C4 2.77 -0.63 3.15", "Si5 -0.51 -0.85 -1.33", "N6 -1.03 1.32 1.57", "C 0.40 -0.65 2.27", "H 3.68 -0.05 3.26", "H 3.03 -1.55 2.62", "H 2.43 -0.92 4.15", "H 1.51 1.09 2.90", "H 2.05 0.38 1.39", "H -0.09 -0.74 3.24", "H 0.62 -1.67 1.93", "H -1.50 -0.67 1.25", "H -1.38 1.38 2.52", "H -0.23 1.95 1.50", "N 0.18 -2.41 -1.38", "N 0.02 -0.07 -2.77", "N -2.20 -1.08 -1.16", "H -1.60 1.74 -0.60", "H -0.25 -3.04 -0.70", "H 1.68 -2.82 0.23", "H 4.31 0.85 0.94", "H -3.71 0.10 0.96", "H -2.38 -2.97 0.96", "H 4.01 -0.63 0.25", "H 1.64 1.80 -0.62", "N 4.34 0.30 0.09", "H -2.58 3.19 0.33", "H 2.83 -3.78 0.96", "N 2.06 1.31 -1.40", "Si -0.47 -0.87 -4.23", "Si -2.85 -2.67 -1.31", "Si -3.25 0.29 -1.31", "Si 1.04 1.33 -2.76", "N -2.23 1.65 -1.39", "Si 0.69 -3.28 -2.76", "N -4.25 0.22 0.11"]}, "run_times": ["the ground state of a slab in VASP, in PBEsol and then r²SCAN and then HSE06, with its answer to a field (172 atoms): 1,817 s on 16 vCPUs (AMD EPYC).", "a core hole of a slab in VASP, in PBEsol and then r²SCAN and then HSE06, 6 runs (172 atoms): 737 to 1,198 s each on 16 vCPUs (AMD EPYC, Intel Xeon)."]}